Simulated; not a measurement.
{"formula": "Mn3Fe3Ga2", "space_group": "Pmmm", "property": "magnetic moments under pressure", "method": {"name": "r²SCAN, from cells of slightly less and more volume with the shape and atoms relaxed, at 0 K", "program": "dft", "known_error": "In our tests of r²SCAN on three strongly magnetic metals, the net moment's fall with pressure was within 12% of the measured one in two of them, but three times too small in YFe₂, and in 29 crystals whose d ln m/d ln V was 1 or more, another meta-GGA found no magnetic order in half, and typically differed by a factor of two in the rest."}, "notes": ["r²SCAN can give V, Cr or Mn moments that are too large, or that the real metal lacks, and may then make it far too soft. In one test, on ten metals in which a third or more of the atoms were of those elements and had at least 1 μB, three bulk moduli were 24 to 43% below the measured ones, and the rest within 18%.", "The remaining notes are on the crystal's structure and ground state.", "r²SCAN puts the magnetic metals Cr, Fe and Co too low in energy beside many of their compounds, so one that has been made can seem unstable, most of all where that element is among its competing phases.", "r²SCAN can give a metal moments that are too large, or that the real one lacks, and can choose the wrong order.", "r²SCAN's large moments on Mn made several metals' volumes over 5% too large in our tests."], "caution": "The crystal's structure or ground state is in some doubt; see the notes after the results.", "structure": {"cell": {"a": 3.623, "b": 3.679, "c": 7.839}, "sites": [["Mn", "1a", 0, 0, 0], ["Mn", "2r", 0, 0.5, 0.2541], ["Fe", "1c", 0, 0, 0.5], ["Fe", "1f", 0.5, 0.5, 0], ["Fe", "1h", 0.5, 0.5, 0.5], ["Ga", "2s", 0.5, 0, 0.2519]], "relaxed_in": "r²SCAN", "starting_structure": "a calculated one from the Alexandria database"}, "values": {"log_moment_slope_with_log_volume": 0.71, "hydrostatic_bulk_modulus_GPa": 121}, "ground_state": {"method": "r²SCAN", "program": "dft", "energy_above_hull_meV_per_atom": 35, "magnetic_order": "antiferromagnetic"}, "notes_on_the_results": {"notes": ["With 2% less and more volume (steps of 0.02 in ln V), and the shape and atoms relaxed, in the same magnetic order, the pressure changes by +2.52 and −2.31 GPa, which is a bulk modulus of 121 GPa. Each 1% of volume changes a by 0.37%, b by 0.31% and c by 0.32%.", "The integral of the spin density's size, which is 2.44 μB per atom, changes by −1.46% when squeezed and by +1.40% when stretched, so d ln m/d ln V is 0.71.", "The remaining notes are on the crystal's structure and ground state.", "In its magnetic order, a distortion shifts atoms by up to 0.02 Å, which is averaged out in the structure that is given."]}, "run_times": {"this_property": ["r²SCAN relaxation in a fixed cell, 8 runs (16 atoms, 440 k-points, spin-polarised): from 61 s (2 steps) to 1.9 min (5 steps) on 16 vCPUs (AMD EPYC), summing to 11 min."]}}